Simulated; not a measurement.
{"formula": "SrCa2Te3", "space_group": "Immm", "property": "point defect", "of": {"defect": "Li on Sr's site"}, "method": {"name": "DD-RSH-CAM supercell at one k-point, with the atoms held where r²SCAN+rVV10 left them after a search in PBEsol, and corrected for its size", "program": "VASP 6.6.1, with our DFT code for the band gap and the permittivities, and pydefect 0.10.1 for the correction", "known_error": "Four deep acceptors' levels were 0.4 to 1.2 eV deeper than measured."}, "notes": ["Charges from +1 to −1 were calculated, in a supercell of 48 atoms whose images lie 11.2 Å apart. There, at one mean-value k-point, away from Γ, VASP relaxed ten defect structures with PBEsol, and then, with r²SCAN+rVV10, the best at each charge that the defect held. A relaxation stops, often at its first step in the second functional, once it is predicted to gain under 4 meV more in the first or 8 meV in the second, and that gain is counted. One that runs out of steps may have up to 50 meV left. The size correction (after Kumagai and Oba) uses a static permittivity of 11.0 to 11.6 by axis.", "VASP then ran DD-RSH-CAM on four of the defect's structures and on the perfect cell, with the atoms held. Those are the states that were stable in r²SCAN or might become so, and the hybrid hasn't tested any other charge. The valence-band top is the perfect cell's highest level, moved by r²SCAN's step from its k-point to the true top, and the gap of 2.8 eV is DD-RSH-CAM's by our DFT code. These values leave out spin–orbit coupling, which narrows the ground state's gap by 0.27 eV. DD-RSH-CAM's share of exact exchange falls from 100% at short range to 17% at long range, which is the inverse of the crystal's electronic permittivity, and is half way between at 0.4 Å.", "This Li has no valence electron left to give once the defect's charge is −1, so at +1 the further holes are on the host's atoms. Only the nearest neighbours are listed, so longer bonds may be left out.", "The remaining notes are on the crystal's structure and ground state.", "The gap in r²SCAN+rVV10 is typically 20 to 30% too narrow, by our tests.", "With spin–orbit coupling a gap in r²SCAN+rVV10 is usually too narrow, so it needn't be nearer the real one than the gap without."], "caution": "Some of these results are doubtful; see the notes after them.", "structure": {"cell": {"a": 4.561, "b": 6.472, "c": 13.688}, "sites": [["Sr", "2a", 0, 0, 0], ["Ca", "4i", 0, 0, 0.3345], ["Te", "2d", 0.5, 0, 0.5], ["Te", "4j", 0.5, 0, 0.1738]], "relaxed_in": "r²SCAN+rVV10", "starting_structure": "a calculated one from the Alexandria database"}, "values": {"host_band_gap_eV": 2.76, "stable_charges": [1, -1], "further_charges_may_be_stable": true, "transition_levels": [{"charges": "+1/-1", "above_valence_band_eV": 0.21, "below_conduction_band_eV": 2.55}]}, "ground_state": {"method": "r²SCAN+rVV10", "program": "our DFT code", "energy_above_hull_meV_per_atom": 11, "magnetic_order": "none"}, "notes_on_the_results": {"notes": ["As the Fermi level rises through the gap, the defect's charge goes from +1 to −1. (+1/−1) lies 0.21 eV above the valence-band top and 2.55 eV below the conduction-band bottom. It takes more than one electron at once, but there the charge 0 lies 0.01 eV higher, so near that a negative U isn't shown.", "Counting from the valence-band top, the study from r²SCAN+rVV10's energies, in HSE06's gap of 2.3 eV, has (0/−1) at 0.13 eV. That puts (0/−1) 2.20 eV below HSE06's conduction-band bottom. That study's energy at a charge of 0 isn't plain r²SCAN's, whose self-interaction tends to spread a carrier. The trapped hole's energy is taken from its orbital, as calculated in the same structure without that carrier.", "At a charge of −1, it has 6 Te at 3.13 to 3.27 Å, where Sr had 6 Te at 3.24 to 3.30 Å. At a charge of +1, it has 6 Te at 2.82 to 3.44 Å, where Sr had 6 Te at 3.24 to 3.30 Å, and lies 0.6 Å off the site, and one Te atom has moved 1.1 Å towards the defect's site, and two Te have formed a bond of 2.86 Å.", "No starting structure put a second hole into the first one's distortion, so a state with two may lie lower than any here, which would deepen its level or add one."]}, "run_times": {"this_property": ["Our DFT code, r²SCAN DFPT permittivity and Born charges with their ground state (6 atoms, 72 k-points, further k-points of its own for the field's response): 48 s on 4 vCPUs (AMD EPYC).", "Our DFT code, RPA@r²SCAN dielectric matrix at one q-point with its ground state (6 atoms, 4 k-points, 843 empty bands, 150 eV screening cutoff): 10 s on 16 vCPUs (AMD EPYC).", "Our DFT code, DD-RSH-CAM single point (6 atoms, 48 k-points): 40 s on 16 vCPUs (Intel Xeon).", "Our DFT code, DD-RSH-CAM's screened stand-in single point with band energies (6 atoms, 48 k-points, bands at 2 k-points): 74 s on 16 vCPUs (Intel Xeon).", "Our DFT code, r²SCAN single point, 2 runs (6 atoms): 6 s (48 k-points) and 11 s (192 k-points) on 4 vCPUs (AMD EPYC).", "Our DFT code, r²SCAN single point with band energies, 3 runs (6 atoms, 48 k-points): from 11 s (bands at 18 k-points) to 15 s (bands at 38 k-points) on 4 vCPUs (AMD EPYC), summing to 39 s.", "Our DFT code, HSE06 single point with band energies (6 atoms, 48 k-points, bands at 2 k-points): 47 s on 16 vCPUs (Intel Xeon).", "Our DFT code, r²SCAN single point with band energies (6 atoms, 135 k-points, bands at 4 k-points): 7 s on 4 vCPUs (Intel Xeon).", "Our DFT code, r²SCAN DFPT Γ-point phonons, permittivity and Born charges with their ground state (6 atoms, 72 k-points, further k-points of its own for the field's response): 32 s on 16 vCPUs (Intel Xeon).", "pydefect, finite-size charge corrections, 18 runs: 2 to 4 s each on 4 vCPUs (AMD EPYC), summing to 45 s.", "Its runs, timed or not, include those on the perfect crystal, and the semilocal search for the defect's structures."]}}